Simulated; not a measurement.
{"formula": "Ba2ZnHfS5", "space_group": "Cmc2_1", "property": "refractive index and optical absorption", "method": {"name": "r²SCAN+rVV10 by independent particles, moved to HSE06's gap, without excitons, local fields, phonons or spin–orbit coupling", "program": "dft", "known_error": "In our tests on 54 crystals with direct gaps over 1.2 eV, it missed the refractive index measured below the gap by 3% on average, while Abbe numbers were about a quarter too high, and absorption near the edge was often only half the measured."}, "notes": ["The onsets share the error of HSE06's gap. In our tests on 150 semiconductors to which it gave 1 to 4 eV, HSE06 missed the measured gap by 0.3 eV on average, and was up to about 1 eV too narrow in ionic ones.", "The remaining notes are on the crystal's structure and ground state.", "The gap in r²SCAN+rVV10 is typically 20 to 30% too narrow, by our tests."], "caution": "Some of these results are doubtful; see the notes after them.", "structure": {"cell": {"a": 3.94, "b": 17.849, "c": 12.592}, "sites": [["Ba", "4a", 0, 0.1128, 0], ["Ba", "4a", 0, 0.1273, 0.3781], ["Zn", "4a", 0, 0.443, 0.2429], ["Hf", "4a", 0, 0.2086, 0.6736], ["S", "4a", 0, 0.0627, 0.6437], ["S", "4a", 0, 0.2881, 0.0408], ["S", "4a", 0, 0.3063, 0.3105], ["S", "4a", 0, 0.3457, 0.6857], ["S", "4a", 0, 0.499, 0.4028]], "relaxed_in": "r²SCAN+rVV10", "starting_structure": "a calculated one from the Alexandria database"}, "values": {"refractive_index_at_long_wavelengths": 2.4, "electronic_permittivity": 5.76, "refractive_index_at_589_nm": 2.56, "refractive_index_at_589_nm_by_polarisation": {"along a": 2.65, "along b": 2.57, "along c": 2.45}, "birefringence_at_long_wavelengths": 0.133, "birefringence_at_589_nm": 0.195, "abbe_number": null, "onset_of_direct_absorption_at_1_per_μm_eV": 2.41, "onset_above_band_gap_eV": 0.49, "onset_of_direct_absorption_at_10_per_μm_eV": 3.72, "direct_absorption_at_589_nm_per_μm": 0.31, "efficiency_of_an_ideal_solar_cell_0.5_μm_thick_by_direct_absorption_percent": 10.8}, "ground_state": {"method": "r²SCAN+rVV10", "program": "dft", "energy_above_hull_meV_per_atom": 33, "magnetic_order": "none"}, "notes_on_the_results": {"notes": ["Every transition is moved up by 0.61 eV, which makes the least direct gap 2.03 eV, as in HSE06. The band gap in HSE06 is 1.92 eV, and without phonons nothing is absorbed between the two.", "The transition across r²SCAN+rVV10's least direct gap, at Γ, is forbidden or nearly so: its Kane energy 2|p|²/m is under 0.01 eV. The first transition at that point whose mean Kane energy is 1 eV or more lies 1.32 eV higher.", "Direct absorption that is under 1 per μm, but can still matter in a thick piece, begins at the least direct gap of 2.03 eV.", "Some polarisation reaches 1 per μm at 2.37 eV, and at 3.14 eV all of them do, a spread of 0.77 eV. By axis, it is first reached at 2.37 eV along a, 3.14 eV along b and 2.96 eV along c. In between, the strongest absorption falls back to 1.2 per μm, at 2.64 eV.", "Up to 9 eV, the mean ε₂, smoothed, has peaks of 6.6 at 4.1 eV, 6.2 at 4.6 eV and 8.7 at 6.9 eV.", "Light of 589 nm lies above the direct gap, so the index there is the real part of a complex one, which we haven't tested and which can change fast with the wavelength. The mean index rises by 0.1165 from 656 to 486 nm, for an Abbe number of 13.4, which doesn't count, since the crystal absorbs at or near those wavelengths.", "Sunlight (AM1.5G) offers 16.4 mA/cm² above the band gap of 1.92 eV, of which a film 500 nm thick on a mirror, with no reflection at its front, absorbs 7.3 by direct transitions. With only the radiative loss of a perfect absorber with that gap, a film's efficiency would be 10.8%."]}, "run_times": {"this_property": ["HSE06 single point with band energies (18 atoms, 60 k-points, bands at 2 k-points): 43 s on 32 vCPUs (AMD EPYC).", "r²SCAN+rVV10 single point with independent-particle optics, 2 runs (18 atoms, 81 k-points): 32 s (1 k-point for the optics, 57 empty bands) and 5.3 min (111 empty bands) on 16 vCPUs (AMD EPYC).", "Together these used 1.9 vCPU-hours."]}}